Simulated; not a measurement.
{"material": "an amorphous solid of 69.4% SiO₂, 10.8% B₂O₃, 3.1% BaO, 10.4% Na₂O, 6.3% K₂O by moles", "nominal_atomic_percent": {"B": 6.78, "Ba": 0.97, "K": 3.96, "Na": 6.56, "O": 59.96, "Si": 21.78}, "how_its_cells_were_made": "The learned potential PET-MAD-S 1.6 cooled 6 melts of about 101 atoms (starting temperature 4000 to 4500 K) at 110 to 120 K/ps, with its pressure corrected to DFT's, to 45% of their starting temperature, and then to 300 K in a few ps. VASP, in r²SCAN+rVV10 without spin, then relaxed each glass's atoms and volume at 0 K. Springs kept the hot anions from pairing. So fast a quench leaves more disorder than a real glass has, and the composition may really crystallise or unmix.", "cell": "Number 3 of 6. One cell's values scatter about the glass's.", "atoms_in_the_cell": {"B": 6, "Ba": 1, "K": 4, "Na": 6, "O": 59, "Si": 22}, "structure": {"method": "A learned potential's quench, last relaxed in r²SCAN+rVV10 by our DFT code.", "cubic_cell_side_angstrom": 11.262, "positions_angstrom": {"B": [[6.0, 10.65, 7.63], [3.45, 7.66, 2.68], [7.64, 3.24, 10.36], [5.86, 0.34, 2.17], [3.02, 7.59, 7.91], [2.07, 0.31, 8.12]], "Ba": [[6.05, 3.13, 4.59]], "K": [[5.04, 7.3, 10.63], [2.65, 1.52, 3.37], [9.02, 2.63, 2.27], [0.54, 10.38, 11.26]], "Na": [[3.85, 1.9, 7.24], [3.56, 10.01, 5.96], [6.85, 10.92, 4.78], [7.71, 8.89, 1.64], [4.26, 3.0, 9.87], [7.75, 1.72, 7.82]], "O": [[10.98, 9.84, 6.86], [2.16, 5.19, 2.15], [9.03, 6.13, 9.86], [3.81, 8.38, 1.6], [4.73, 6.13, 5.92], [0.19, 8.24, 1.87], [8.71, 3.87, 11.2], [6.92, 0.81, 1.34], [9.0, 8.59, 5.73], [2.27, 0.34, 6.82], [9.95, 0.95, 7.18], [7.97, 6.38, 4.88], [0.28, 6.42, 3.64], [7.12, 8.8, 3.87], [10.8, 7.64, 8.61], [2.37, 5.53, 4.78], [6.32, 3.52, 10.96], [5.34, 0.76, 10.4], [9.06, 6.32, 7.29], [4.16, 6.54, 3.0], [7.53, 4.37, 6.51], [2.36, 8.07, 3.45], [7.47, 10.43, 10.55], [6.2, 5.86, 8.15], [9.54, 8.6, 0.19], [6.84, 4.0, 2.36], [2.55, 10.84, 1.72], [7.83, 1.77, 10.3], [7.15, 5.89, 0.48], [0.55, 7.07, 10.91], [2.54, 7.45, 6.61], [0.84, 5.33, 8.84], [3.14, 0.41, 9.06], [4.39, 7.64, 8.05], [3.82, 9.84, 10.83], [2.21, 7.62, 9.0], [9.75, 10.93, 4.82], [3.99, 3.78, 3.33], [10.61, 2.1, 4.96], [9.85, 4.61, 5.36], [5.24, 10.06, 8.66], [6.53, 7.96, 6.4], [4.67, 4.97, 1.0], [5.47, 11.17, 6.55], [7.39, 10.69, 7.93], [0.67, 3.73, 6.69], [2.24, 2.97, 8.78], [8.03, 1.57, 5.43], [0.82, 0.11, 8.74], [5.27, 10.46, 1.62], [9.81, 6.09, 1.08], [0.11, 8.92, 4.45], [8.2, 8.37, 8.83], [5.51, 3.23, 7.69], [0.66, 3.84, 3.94], [9.71, 10.54, 9.14], [2.88, 4.97, 7.28], [7.72, 3.78, 9.01], [5.55, 0.87, 3.33]], "Si": [[1.63, 4.16, 7.98], [4.36, 10.89, 9.73], [5.54, 6.91, 7.11], [10.57, 7.52, 0.67], [9.51, 1.09, 5.6], [11.1, 3.58, 5.34], [7.6, 7.97, 5.1], [9.25, 7.15, 8.65], [8.2, 9.96, 9.16], [6.89, 0.66, 10.97], [8.65, 5.44, 6.02], [10.72, 11.0, 7.95], [3.11, 5.99, 6.07], [6.28, 4.53, 0.99], [6.66, 4.28, 7.92], [8.7, 5.5, 0.04], [0.74, 7.95, 3.34], [1.36, 5.24, 3.56], [0.77, 6.87, 9.33], [3.81, 5.04, 2.41], [3.76, 9.99, 1.22], [10.27, 9.52, 5.45]]}}, "density": {"method": "The volume that VASP's r²SCAN+rVV10 gave after the learned potential's quench.", "known_error": "It was 4% from the measured density (root mean square) in 45 oxide glasses and dense films.", "g_per_cm3": 2.39}, "thermal_conductivity": {"method": "Calculated by the harmonic theory of Allen and Feldman, in r²SCAN+rVV10 without spin, by our plane-wave PAW DFT code. That relaxed the cell's atoms again at its volume, to 0.003 eV/Å, and found its force constants by perturbation theory, at 500 eV and Γ. They were interpolated to 4×4×4 wavevectors, with the long-ranged forces of the Born charges. A mode's diffusivity sums its couplings to the others by the heat flux, and we gave that sum's delta function a Gaussian's standard deviation of 1.4 meV, which is four spacings of the lower half of the modes. The modes have Bose–Einstein statistics, and the structure is frozen at every temperature. Anharmonicity, the long free paths of sound waves, any electrons' heat and a film's interfaces are left out.", "known_error": "It usually reads low, and it failed its check on films. For about 55 bulk oxide glasses at room temperature, it gave a median 0.8 of the measured value, and 0.65 to 1.1 for eight in ten. About a quarter of those were measured as diffusivities, which we multiplied by our own heat capacities. For 19 oxide and nitride films the median was 0.8 too, but that range was 0.5 to 1.6, and it predicted the changes between one laboratory's films no better than assuming none. In–Zn and In–Ga–Zn oxides read 0.45 to 0.75, and no oxide of Hf or Zr could be checked. Other temperatures are nearly unchecked, and the cold values can be much lower still, as Si₃N₄'s was at 100 K.", "at_300_k_w_per_m_k": 0.697, "along_x_y_and_z_at_300_k_w_per_m_k": [0.836, 0.662, 0.592], "by_temperature_w_per_m_k": {"100 K": 0.387, "150 K": 0.509, "200 K": 0.591, "250 K": 0.651, "300 K": 0.697, "400 K": 0.761, "500 K": 0.803, "600 K": 0.831}}, "dielectric_response": {"method": "Perturbation theory in r²SCAN+rVV10 by our DFT code, on a shifted 2×2×2 mesh, with the ions' part from the harmonic modes at Γ. One soft mode can dominate that part in a cell.", "known_error": "These weren't themselves checked against measurements. In 356 oxide cells both constants were a median 2% above those of a method in VASP, whose static constant erred by about 25% against measured oxides. That one was 1.6 to 1.8 times too high for five of nine films with much La or Zr, and only 0.4 to 0.6 of the four highest measured constants, those of Nb₂O₅, SrTa₂O₆, LaLuO₃ and a bismuth borate.", "electronic_dielectric_constant": 2.23, "static_dielectric_constant": 6.17, "mean_born_charges_e": {"B": 2.13, "Ba": 2.62, "K": 1.19, "Na": 1.07, "O": -1.6, "Si": 3.09}}, "run_times": ["r²SCAN+rVV10 relaxation, perturbation theory with a field and Allen–Feldman sums in our DFT code (98 atoms): 508 s on 16 vCPUs (AMD EPYC)."]}